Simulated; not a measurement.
{"material": "amorphous Ge₄₁Ga₁₅Se₂₂Te₂₂", "family": "selector and phase-change alloys", "design": {"base": "Ge", "second": "Te", "second_percent": 22, "third": "Ga", "third_percent": 15, "fourth": "Se", "fourth_percent": 22}, "nominal_atomic_percent": {"Ga": 15.0, "Ge": 41.0, "Se": 22.0, "Te": 22.0}, "method": "One cell of this glass, which learned potentials quenched from the melt and DFT then relaxed. One cell's values scatter about the glass's. The melts were cooled under a load, which was chosen to bring six trial glasses near their measured densities. So fast a quench leaves more disorder than a real glass has, and the composition may really crystallise or unmix. VASP then calculated the cells in r²SCAN+rVV10 at one k-point, without spin. A cell counts as relaxed if no force is over 0.15 eV/Å. A learned potential proposes how the ions follow a strain or a field, and directions in which it slides are pinned. That can leave one cell's modulus a fifth too high. The moduli are Voigt's averages, an upper bound. Neighbours are counted within 0.4 Å of the sum of their covalent radii but not across four-membered rings, and their means are over the atoms. The mean bond length averages each kind of bond's median. The formation energy is from the elements' crystals and molecules, whose runs had their own cutoff and k-meshes, with no correction. The electrons' responses are plain r²SCAN's. The spectrum is of independent electrons on a finer mesh, with the empty bands raised by HSE06's shift. Tauc's line is fitted where α is 100,000 to 400,000 per cm. The index is at 1550 nm, from that spectrum alone. The index leaves out the defects' absorption, below the Tauc gap or under 0.25 eV in r²SCAN. A nearly gapless cell's index can be a fifth from the others'.", "check_against_measurements": {"summary": "Against measurements on chalcogenide films and glasses, this method's mean error, and its root-mean-square error in a change, were: density 3% low and 4% (32 cases, and 1 with no value); Young's modulus 14% low and 20% (32 cases); index 7% high and 11% (18 cases); dielectric constant κ 4% high and 24% (8 cases, and 2 with no value); Tauc gap 22% low and 29% (27 cases). Over amorphous materials of all sorts, they were 1% high and 2% for 50 bond lengths, and 1% high and 13% for 53 coordination numbers. Between like materials the Tauc gap did no better than predicting no change. There were too few cases to judge dielectric constant κ. No formation energy or thermal conductivity was compared.", "properties": {"density": {"bar": "met", "least_change_taken_as_resolved": "10%"}, "Young's modulus": {"bar": "missed, with an error in a change of 20%, against a bar of 13% and 44% for predicting no change", "least_change_taken_as_resolved": "22%"}, "refractive index": {"bar": "missed, with an error in a change of 11%, against a bar of 3.5% and 22% for predicting no change", "least_change_taken_as_resolved": "13%"}, "mean bond length": {"bar": "missed, with an error in a change of 2.7% among films, against a bar of 2% and 22% for predicting no change", "least_change_taken_as_resolved": "4%"}, "mean coordination number": {"bar": "missed, with an error in a change of 13% (15% among films), against a bar of 10% and 69% for predicting no change", "least_change_taken_as_resolved": "17%"}}, "failed": {"Tauc gap, between like materials": "an error in a change of 29%, against a bar of 9% and 24% for predicting no change"}}, "atoms_in_the_cell": {"Ga": 14, "Ge": 41, "Se": 22, "Te": 22}, "density_g_per_cm3": 5.165, "youngs_modulus_gpa": 35.083, "mean_coordination": 3.192, "mean_bond_length_angstrom": 2.542, "formation_energy_ev_per_atom": -0.126, "bulk_modulus_gpa": 25.799, "shear_modulus_gpa": 13.776, "failures": [], "structure_from_the_learned_potential": {"cubic_cell_side_angstrom": 13.981, "positions_angstrom": {"Ga": [[4.737, 3.081, 2.067], [8.576, 6.803, 4.077], [6.339, 9.653, 1.856], [4.466, 6.6, 13.102], [6.773, 12.285, 9.048], [9.755, 10.817, 8.75], [0.051, 11.677, 10.341], [4.959, 12.322, 13.876], [7.623, 3.333, 5.939], [12.216, 13.481, 12.586], [10.279, 5.195, 12.683], [7.726, 6.592, 8.054], [9.468, 13.573, 10.251], [2.659, 8.885, 2.246]], "Ge": [[11.088, 3.485, 4.523], [12.64, 7.12, 2.647], [5.158, 6.235, 4.656], [0.86, 12.156, 0.678], [1.761, 0.708, 12.047], [3.504, 12.045, 6.814], [2.05, 3.834, 9.467], [10.43, 1.886, 2.765], [1.429, 2.503, 13.807], [13.472, 4.258, 8.868], [12.246, 8.819, 6.571], [2.63, 12.572, 12.998], [7.878, 3.937, 0.336], [9.747, 9.15, 0.537], [0.131, 11.449, 4.233], [5.511, 5.679, 10.923], [10.906, 5.93, 4.096], [0.406, 9.545, 5.676], [4.553, 5.037, 6.913], [1.878, 11.154, 2.587], [8.246, 1.796, 1.557], [11.866, 6.45, 6.26], [8.909, 13.835, 6.672], [10.972, 12.489, 2.152], [12.964, 7.99, 12.185], [12.807, 13.496, 0.903], [8.386, 13.974, 13.803], [1.828, 2.786, 4.719], [13.694, 10.114, 13.457], [12.125, 9.122, 1.357], [6.23, 1.278, 2.869], [5.474, 12.989, 2.237], [11.227, 8.764, 8.797], [5.23, 2.257, 12.337], [12.057, 10.644, 3.227], [3.852, 11.99, 3.89], [0.056, 11.423, 7.878], [0.089, 13.81, 5.143], [13.668, 5.649, 12.816], [13.4, 3.012, 5.591], [9.025, 11.721, 0.799]], "Se": [[3.728, 1.667, 0.308], [2.588, 7.5, 0.332], [10.151, 0.818, 12.228], [13.978, 5.291, 6.519], [12.032, 11.137, 11.87], [9.889, 5.008, 1.071], [6.359, 13.873, 12.41], [6.673, 4.326, 7.997], [7.937, 11.368, 7.115], [10.464, 13.861, 4.042], [13.158, 2.075, 7.765], [7.503, 11.641, 2.758], [7.997, 7.847, 1.824], [5.761, 5.024, 0.894], [9.907, 3.012, 6.564], [1.434, 13.429, 7.277], [4.685, 9.33, 3.574], [5.776, 10.07, 13.574], [12.206, 4.064, 11.84], [7.118, 4.69, 4.011], [13.74, 0.21, 10.786], [13.379, 8.313, 9.827]], "Te": [[2.298, 9.642, 7.431], [10.393, 6.192, 8.517], [4.311, 11.902, 9.469], [0.99, 7.544, 3.987], [12.67, 2.021, 1.449], [8.126, 4.082, 11.735], [2.077, 4.655, 12.219], [3.344, 6.155, 9.029], [10.408, 9.802, 5.037], [8.37, 11.252, 10.958], [6.45, 1.016, 5.471], [11.296, 12.938, 8.43], [2.152, 0.502, 3.528], [3.213, 2.735, 6.952], [2.017, 10.42, 11.636], [13.664, 5.15, 1.383], [2.964, 4.58, 3.216], [6.839, 7.844, 10.116], [10.261, 7.82, 12.103], [7.574, 0.871, 8.999], [3.521, 1.525, 10.238], [7.132, 7.985, 5.942]]}}, "structure_relaxed_by_dft": {"cubic_cell_side_angstrom": 13.98, "positions_angstrom": {"Ga": [[4.787, 3.085, 2.073], [8.571, 6.686, 4.013], [6.301, 9.568, 2.074], [4.246, 8.244, 12.735], [6.703, 12.156, 9.265], [9.727, 10.712, 8.861], [0.096, 11.51, 10.306], [4.89, 12.377, 13.965], [7.643, 3.292, 5.932], [12.219, 13.402, 12.56], [10.388, 4.909, 12.469], [7.788, 6.506, 8.042], [9.477, 13.551, 10.323], [2.575, 8.996, 2.252]], "Ge": [[11.109, 3.555, 4.53], [12.551, 7.135, 2.451], [5.231, 6.261, 4.594], [0.728, 12.051, 0.679], [1.793, 0.638, 11.993], [3.666, 12.233, 6.842], [2.121, 3.792, 9.703], [10.45, 1.942, 2.777], [1.449, 2.438, 13.74], [13.598, 4.396, 8.951], [12.267, 8.924, 6.6], [2.581, 12.522, 13.063], [7.896, 3.914, 0.288], [9.452, 9.084, 0.221], [0.046, 11.489, 4.238], [5.256, 6.324, 11.208], [10.926, 5.976, 4.016], [0.449, 9.523, 5.603], [4.566, 5.089, 6.889], [1.833, 11.26, 2.618], [8.252, 1.816, 1.565], [11.898, 6.58, 6.148], [8.825, 13.605, 6.774], [10.888, 12.56, 2.206], [13.023, 7.88, 12.048], [12.762, 13.483, 0.898], [8.423, 13.958, 13.904], [1.822, 2.821, 4.73], [13.608, 9.954, 13.547], [11.83, 9.151, 1.259], [6.218, 1.24, 2.874], [5.368, 12.956, 2.334], [11.247, 8.662, 8.833], [5.273, 2.226, 12.426], [11.977, 10.668, 3.195], [3.757, 12.018, 4.021], [0.193, 11.417, 7.819], [0.01, 13.861, 5.19], [13.747, 5.56, 12.607], [13.413, 3.143, 5.636], [8.983, 11.718, 0.882]], "Se": [[3.712, 1.588, 0.355], [2.75, 7.474, 0.464], [10.158, 0.808, 12.288], [0.025, 5.424, 6.491], [12.075, 11.033, 11.831], [9.981, 4.967, 0.894], [6.388, 13.823, 12.49], [6.651, 4.295, 7.98], [7.819, 11.207, 7.311], [10.498, 13.937, 4.11], [13.125, 2.245, 7.847], [7.418, 11.627, 2.857], [7.933, 7.784, 1.878], [5.744, 4.854, 0.701], [9.928, 3.022, 6.563], [1.5, 13.502, 7.266], [4.578, 9.355, 3.717], [5.79, 10.052, 13.691], [12.399, 3.791, 11.693], [7.144, 4.591, 3.96], [13.778, 0.091, 10.74], [13.492, 8.323, 9.693]], "Te": [[2.44, 9.751, 7.316], [10.466, 6.095, 8.372], [4.23, 11.733, 9.654], [0.885, 7.531, 3.837], [12.707, 2.016, 1.461], [8.103, 3.954, 11.657], [2.254, 4.672, 12.337], [3.354, 6.141, 9.064], [10.39, 9.97, 5.123], [8.456, 11.228, 11.12], [6.456, 0.97, 5.461], [11.259, 12.858, 8.485], [2.013, 0.548, 3.488], [3.253, 2.787, 6.922], [2.045, 10.269, 11.798], [13.692, 5.19, 1.205], [2.977, 4.597, 3.18], [6.91, 7.992, 9.96], [10.443, 7.484, 11.812], [7.528, 0.754, 9.033], [3.632, 1.459, 10.266], [7.239, 7.898, 5.909]]}}, "run_times": ["melt and quench on a learned NEP in LAMMPS, and an anneal on PET-MAD-S 1.6, 6 runs (95 to 101 atoms): 1,058 to 1,464 s each on 4 vCPUs (AMD EPYC).", "r²SCAN+rVV10 relaxation in VASP, 6 runs (95 to 101 atoms): 540 to 1,262 s each on 16 vCPUs (AMD EPYC, Intel Xeon).", "r²SCAN response to a field in VASP, 4 runs (95 to 101 atoms): 1,774 to 3,638 s each on 16 vCPUs (AMD EPYC, Intel Xeon).", "r²SCAN+rVV10 force constants in VASP, 4 runs (95 to 101 atoms): 444 to 842 s each on 16 vCPUs (AMD EPYC, Intel Xeon).", "r²SCAN+rVV10 elastic constants in VASP, 6 runs (95 to 101 atoms): 754 to 1,937 s each on 16 vCPUs (AMD EPYC, Intel Xeon).", "HSE06 levels in VASP, 4 runs (95 to 101 atoms): 167 to 275 s each on 16 vCPUs (AMD EPYC, Intel Xeon).", "r²SCAN optical spectrum in VASP, 4 runs (95 to 101 atoms): 379 to 637 s each on 16 vCPUs (AMD EPYC, Intel Xeon)."]}